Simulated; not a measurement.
{"formula": "Ga3Al2P3S3", "space_group": "Pmm2", "property": "point defect", "of": {"defect": "Al vacancy"}, "method": {"name": "HSE06 supercell at one k-point, with the atoms held where r²SCAN left them after a search in PBEsol, and corrected for its size", "program": "VASP 6.6.1, with our DFT code for the band gap and the permittivities, our DFT code for the step to the valence-band top, and pydefect 0.10.1 for the correction", "known_error": "This sort of defect wasn't checked systematically, but donors' levels deeper than 0.1 eV were 0.3 eV from measured ones on average, and anion vacancies' 0.5 eV. Any check of this hybrid's levels against measurement, here or in the notes, used r²SCAN's step from the supercell's highest filled level to the valence-band top. None was repeated with the hybrid's own step, which is used here. That step is calculated in our DFT code, and is taken to be the same in VASP."}, "notes": ["Charges from +3 to −3 were calculated, in a supercell of 66 atoms whose images lie 10.8 Å apart. There, at one mean-value k-point, away from Γ, VASP relaxed 48 defect structures with PBEsol, and then, with r²SCAN, the best at each charge that the defect held. A relaxation stops, often at its first step in the second functional, once it is predicted to gain under 4 meV more in the first or 8 meV in the second, and that gain is counted. One that runs out of steps may have up to 50 meV left. The size correction (after Kumagai and Oba) uses a static permittivity of 8.6 to 10.1 by axis.", "The remaining notes are on the crystal's structure and ground state.", "The gap in r²SCAN is typically 20 to 30% too narrow, by our tests."], "caution": "Some of these results are doubtful; see the notes after them.", "values": {"host_band_gap_eV": 2.67, "stable_charges": [3, 1, -1, -2, -3], "further_charges_may_be_stable": true, "transition_levels": [{"charges": "+3/+1", "above_valence_band_eV": 0.1, "below_conduction_band_eV": 2.57}, {"charges": "+1/-1", "above_valence_band_eV": 0.77, "below_conduction_band_eV": 1.9}, {"charges": "-1/-2", "above_valence_band_eV": 1.83, "below_conduction_band_eV": 0.84}, {"charges": "-2/-3", "above_valence_band_eV": 2.03, "below_conduction_band_eV": 0.64}]}, "structure": {"cell": {"a": 3.784, "b": 11.364, "c": 5.423}, "sites": [["Ga", "1a", 0, 0, 0], ["Ga", "2h", 0.5, 0.1678, 0.492], ["Al", "2g", 0, 0.344, 0.9824], ["P", "1c", 0.5, 0, 0.7445], ["P", "2g", 0, 0.1737, 0.2393], ["S", "1b", 0, 0.5, 0.2175], ["S", "2h", 0.5, 0.3362, 0.7348]], "relaxed_in": "r²SCAN", "starting_structure": "a calculated one, made by putting other elements into a structure from the Materials Project or the Crystallography Open Database and relaxing it with the learned potential PET-OMat"}, "ground_state": {"method": "r²SCAN", "program": "our DFT code", "energy_above_hull_meV_per_atom": 37, "magnetic_order": "none"}, "notes_on_the_results": {"notes": ["VASP then ran HSE06 on seven of the defect's structures and on the perfect cell, with the atoms held. Those are the states that were stable in r²SCAN or might become so, and the hybrid hasn't tested any other charge. The valence-band top is the perfect cell's highest level, moved by HSE06's own step from its k-point to the true top, and the gap of 2.7 eV is HSE06's by our DFT code. The step from the perfect cell's highest filled level to the valence-band top is 0.23 eV, by two HSE06 runs in our DFT code on r²SCAN's structures: the perfect supercell at its one k-point, and the crystal's own cell on a k-mesh. Having only one k-point shifts that level, usually downwards through the exact exchange, and counting the step from it cancels that error.", "A hybrid can put a charge's structures and spins in another order than r²SCAN does, and tends to favour bonds between anions. So any other one that r²SCAN had relaxed was to be repeated too, if by r²SCAN's differences of energy it would come within 0.2 eV of being stable in HSE06, or within 0.8 eV where it has more such bonds than r²SCAN's choice. That added one run, at a charge of +1, but that changes none of the stable states.", "As the Fermi level rises through the gap, the defect's charge goes from +3 to +1, then −1, then −2, then −3. (+3/+1) lies 0.10 eV above the valence-band top and 2.57 eV below the conduction-band bottom. It takes more than one electron at once (negative U), and there the charge +2 lies 0.43 eV higher. (+1/−1) lies 0.77 eV above the valence-band top and 1.90 eV below the conduction-band bottom. It takes more than one electron at once, but there the charge 0 lies 0.07 eV higher, so near that a negative U isn't shown. (−1/−2) lies 1.83 eV above the valence-band top and 0.84 eV below the conduction-band bottom. (−2/−3) lies 2.03 eV above the valence-band top and 0.64 eV below the conduction-band bottom.", "Counting from the valence-band top, the study from r²SCAN's energies, in the same gap, has (+3/+1) at 0.12 eV; (+1/0) at 0.69 eV; (0/−1) at 0.79 eV; (−1/−2) at 1.61 eV; (−2/−3) at 2.02 eV.", "At a charge of −3, its 3 nearest S (at first 2.18 to 2.32 Å away) move by up to 0.3 Å outwards, and its nearest P (at first 2.39 Å away) moves about 0.3 Å inwards. At a charge of −2, with one unpaired electron and 73% of the atoms' spin on one S, its 3 nearest S (at first 2.18 to 2.32 Å away) move about 0.1 Å outwards, and its nearest P (at first 2.39 Å away) moves about 0.2 Å inwards. At a charge of −1, one S atom nearby moves 1.0 Å, and then has 1 S at 2.11 Å and 1 Al at 2.29 Å, while one other S atom moves 0.7 Å towards the site. At a charge of +1, one S atom nearby moves 2.3 Å, into the empty site, and then has 1 S at 2.07 Å and 1 P at 2.13 Å. At a charge of +3, one P atom nearby moves 2.2 Å, into the empty site, and then has 3 S at 2.04 to 2.24 Å.", "At a charge of −1 or above, the vacancy's holes can bond the anions around it in many ways. So further starting structures brought those anions together, or moved one towards the empty site. The most promising new structures, if any, were also relaxed in r²SCAN, and count where it finds them clearly lower. A still lower one isn't ruled out. That near the valence-band top, and at so high a charge, (+3/+1) may not lie in the gap at all, given the error of the correction for the cell's size.", "At a charge of +3 it has in effect become P on Al's site beside a vacancy of P. No barrier to that change was calculated, so a plain vacancy may persist, with other levels. Only the nearest neighbours are listed, so longer bonds may be left out.", "The charge −2 is stable by only 0.10 eV, which is within this method's error, so it may not be stable at all. HSE06 often makes so wide a gap too narrow, by a few tenths of an eV or, in the widest, by over 2 eV, so levels may lie further from one edge or both than is given, and one just inside the true gap may be missed."]}, "run_times": {"this_property": ["Our DFT code, r²SCAN single point (11 atoms, 40 k-points): 10 s on 4 vCPUs (Intel Xeon).", "Our DFT code, HSE06 single point with band energies (11 atoms, 36 k-points, bands at 4 k-points): 73 s on 16 vCPUs (Intel Xeon).", "Our DFT code, r²SCAN single point with band energies (11 atoms, 96 k-points, bands at 4 k-points): 18 s on 4 vCPUs (Intel Xeon).", "Our DFT code, r²SCAN DFPT Γ-point phonons, permittivity and Born charges with their ground state (11 atoms, 64 k-points, further k-points of its own for the field's response): 59 s on 16 vCPUs (Intel Xeon).", "pydefect, finite-size charge corrections, 60 runs: 2 to 4 s each on 4 vCPUs, summing to 2.4 min.", "Our DFT code, HSE06 single point of the perfect supercell for the step to the valence-band top (66 atoms, 1 k-point): 19 s on 16 vCPUs (Intel Xeon).", "Our DFT code, HSE06 single point with band edges for the step to the valence-band top (11 atoms, 105 k-points): 18 s on 16 vCPUs (Intel Xeon).", "Its runs, timed or not, include those on the perfect crystal, and the semilocal search for the defect's structures."]}}